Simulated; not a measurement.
{"formula": "InBi", "space_group": "P6_3mc", "property": "surface energy and work function", "of": {"face": "(0 0 0 1)", "terminations": ["Bi, with In at 0.98 Å beneath it as cut", "In, with Bi at 0.98 Å beneath it as cut"]}, "method": {"name": "r²SCAN+rVV10 on a slab", "program": "dft", "known_error": "In our r²SCAN tests, work functions were 0.2 eV too low on average and up to 0.7 (37 faces of 16 crystals), and five elements' mean surface energies within 21% of measurement; compounds' are untested."}, "notes": ["The surface stress is rough: in our test on one face of a metal, it went from 0.8 to 1.9 N/m with the mesh and the thickness.", "The cut breaks 5.2 In–Bi (2.92 Å) bonds per nm², for the two new faces together.", "The slab's two sides differ, so its energy and stress are their means, and any pair of numbers is in the order of the terminations.", "The slab is bare and stoichiometric. A learned potential (PET-OMat) chose its cut and starting positions, from which r²SCAN+rVV10 relaxed it, with its middle held. A reconstruction may have been missed, and no other thickness was tried.", "The values leave out spin–orbit coupling."], "caution": "Some of these results are doubtful; see the notes after them.", "values": {"mean_surface_energy_J_per_m2": 0.6, "work_function_eV": [4.01, 4.41], "mean_tensile_surface_stress_averaged_over_directions_N_per_m": 0.3, "outer_atoms_move_out_from_slab_middle_A": [{"Bi": {"least": -1.08, "greatest": 0.42}}, {"In": {"least": -0.95, "greatest": 0.72}}]}, "structure": {"cell": {"a": 4.734, "c": 7.799}, "sites": [["In", "2b", "1/3", "2/3", 0], ["Bi", "2b", "1/3", "2/3", 0.374]], "relaxed_in": "r²SCAN+rVV10", "starting_structure": "a calculated one from the Alexandria database", "slab": {"atoms": 16, "thickness_A": 15.6, "surface_cell": {"a": 4.73, "b": 8.2, "gamma": 90.0}}}, "ground_state": {"method": "r²SCAN+rVV10", "program": "dft", "energy_above_hull_meV_per_atom": 15, "magnetic_order": "none"}, "notes_on_the_results": {"notes": ["Relaxing forms new Bi–Bi bonds of 3.11 Å, and doubles the face's cell.", "It moves Bi atoms by up to 1.8 Å, so the values are of a face that has rearranged, and may no longer end as it was cut.", "The remaining notes are on the crystal's structure and ground state.", "The crystal lies 15 meV per atom above another structure of this formula, one from the Materials Project in space group F-43m.", "The ground state's bands, in r²SCAN+rVV10, touch or overlap only slightly, and that functional can close a real gap."]}, "run_times": {"this_property": ["The learned potential PET-OMat, first guess at the structure, which DFT may not use (4 atoms): 10 s on 4 vCPUs (AMD EPYC).", "The learned potential PET-OMat, screening and relaxations of candidate slabs, 3 runs (at most 112 atoms): from 35 s (1 face) to 2.8 min (12 faces) on 16 vCPUs, summing to 4.0 min.", "r²SCAN+rVV10 relaxation in a fixed cell, 4 runs (cell with vacuum): from 23 s (16 atoms, 40 k-points, 6 steps) to 6.1 min (32 atoms, 16 k-points, 17 steps) on 16 vCPUs, summing to 10 min.", "r²SCAN+rVV10 single point, 6 runs: from 13 s (8 atoms, 756 k-points) to 1.8 min (16 atoms, 72 k-points, cell with vacuum) on 16 vCPUs, summing to 6.3 min.", "r²SCAN+rVV10 single point, 2 runs (4 atoms): 75 s (1,344 k-points) and 2.2 min (1,296 k-points) on 4 vCPUs (Intel Xeon).", "Together these used 5.7 vCPU-hours.", "These runs were for 4 cuts of its faces together."]}}